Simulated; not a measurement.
{"material": "amorphous SiO₂/largely crystalline HfO₂ with an oxide layer of 75% Ce and 25% V", "family": "dipole layers between amorphous silica and largely crystalline hafnia", "design": {"dopant": "V", "codopant": "Ce", "share": 75}, "added_cations_1e14_per_cm2": {"Ce": 5.44, "V": 1.81}, "method": "Learned potentials made this structure. NEP89 quenched the two films, and PET-MAD relaxed them, and then, with every mass set to 25 u, melted the middle of the stack at 5000 K, held it at 3200 K for 4.5 ps, cooled it to 1400 K in 9 ps and then to 100 K, and relaxed it. r²SCAN at 500 eV (PAW, Γ point, dipole correction) then relaxed it for up to 12 steps, towards 0.12 eV/Å. Atoms tagged 0 stayed where the potentials put them, and those tagged 2 moved as one body. The undoped stacks' and crystalline oxides' values were calculated beforehand in the DFT code, with the same PAW files. A threshold shift is the vacuum step of a blank, which is the same stack with a layer of HfO₂, less this stack's.", "check_against_measurements": "This method missed its check: for six elements, differences between mean shifts were 0.32 V off, where 0.25 was allowed and predicting no change gives 0.44. That supports a large change's direction, and not its size. The other quantities are unchecked. No measured shift was compared for Ce. No measured shift was compared for V.", "limits": "There is no silicon channel, gate metal or fixed charge, and the layer was put at the interface by hand. The potentials have no explicit long-range electrostatics. PET-MAD's energies favour large dipoles more than r²SCAN's do, so it probably exaggerates differences between layers. The slab's free faces can set its gap. The melt's height is fixed by an assumed volume for each oxide, which the added thickness mostly repeats.", "note": "This is one small glass. Its step scatters from glass to glass by 0.6 to 1.2 V, depending on the layer, so only the mean of many is a prediction. A state's shares are as the DFT code divides it among the atoms, and another division would give other shares.", "zero_of_the_shifts": "The blank only adds HfO₂ to HfO₂, which should shift nothing, yet its vacuum step lies 0.26 ± 0.05 V from that of the stack with no layer, for an unknown cause. So the zero of these shifts is unsure by about that much, and those from the blank were mostly more negative than the measured ones.", "threshold_shift_of_all_cells_V": {"mean": -0.461, "standard_error": 0.061, "cells": 122, "mean_from_the_stack_with_no_layer": -0.198}, "r2SCAN": {"vacuum_step_hafnia_less_silica_eV": -1.146, "slab_gap_eV": 1.368, "highest_filled_state_shares": {"O": 0.95, "Si": 0.0, "Hf": 0.05, "Ce": 0.0, "V": 0.0}, "lowest_empty_state_shares": {"O": 0.04, "Si": 0.0, "Hf": 0.0, "Ce": 0.96, "V": 0.0}, "threshold_shift_V": -0.514, "largest_force_left_eV_per_angstrom": 0.053, "dopants": {"Ce": {"effective_coordination_number": 4.57, "oxygen_bond_angstrom": 2.209, "share_of_its_oxygens_on_Si": 0.5, "share_of_its_oxygens_on_Hf": 0.46}, "V": {"effective_coordination_number": 3.85, "oxygen_bond_angstrom": 1.701, "share_of_its_oxygens_on_Si": 0.25, "share_of_its_oxygens_on_Hf": 0.5}}, "Si_O_Si_bridges": 38, "oxygens_on_one_Si": 20, "O_O_bonds": 0}, "structure_from_the_learned_potentials": {"cell_angstrom": [10.5, 10.5, 30.0], "elements": "O O O O O O Si O O O O Si O Si O O O O O O Si Si O O O Si O O Si Si O O Si O O O Si Si O O O Si O Si O Si O O O O O Si Si Si O O Si Si O Si O Si O Si O O O Si O O O Si O Hf Hf O O Hf O Hf Hf O O Hf O O Hf O O O O O Hf Hf Hf O O O O O O Hf O Hf O O O Hf O Hf O Hf Hf Hf O O Hf O O O O O O Hf O O O O O O O O Hf O O O Hf Hf O O Hf Hf O O Ce Ce O O O O O Ce O Ce O Ce O O O O O V O O Ce O O V O", "tags": "0111001010010010101010111001010000101100101101000110011100100100110111011222112211222222211111112221222212221112211111212111122211211221212221111111111111111111111111111", "positions_angstrom": [[5.513, 0.102, 5.697], [9.545, 0.571, 9.841], [10.207, 5.895, 12.504], [6.168, 7.068, 10.648], [1.048, 9.253, 6.461], [4.401, 6.578, 8.585], [4.341, 3.112, 9.797], [0.268, 1.223, 5.656], [0.156, 8.638, 13.452], [9.171, 1.807, 7.642], [7.974, 6.078, 5.528], [4.675, 3.284, 15.648], [6.774, 4.021, 6.506], [9.333, 6.546, 8.27], [8.303, 2.162, 11.434], [2.059, 8.61, 8.774], [5.254, 8.497, 12.59], [5.366, 3.629, 8.588], [9.635, 6.507, 9.88], [2.837, 3.448, 9.148], [5.093, 7.66, 9.564], [8.251, 4.642, 6.306], [7.474, 7.646, 13.118], [8.524, 10.006, 11.9], [8.0, 4.415, 12.726], [6.03, 10.327, 8.711], [4.247, 4.987, 6.543], [6.765, 0.28, 10.095], [10.263, 1.562, 8.794], [2.31, 8.638, 10.334], [8.074, 7.434, 7.715], [4.642, 2.486, 6.289], [9.298, 1.867, 6.022], [9.106, 3.44, 5.584], [6.012, 1.896, 20.093], [2.879, 0.58, 6.196], [2.775, 1.099, 11.407], [6.162, 7.136, 12.298], [4.71, 0.629, 8.17], [7.489, 8.835, 5.601], [5.195, 9.722, 14.802], [4.408, 0.924, 6.58], [1.307, 7.583, 11.04], [0.408, 4.823, 17.111], [7.22, 0.104, 7.658], [4.261, 5.886, 14.117], [5.75, 8.758, 8.474], [9.016, 5.047, 7.696], [2.831, 7.26, 6.64], [1.691, 2.351, 11.273], [2.148, 10.13, 10.972], [1.318, 0.357, 6.576], [1.547, 7.996, 7.367], [1.519, 3.491, 10.085], [5.465, 5.81, 12.966], [4.961, 3.796, 11.097], [7.268, 7.373, 6.281], [4.265, 6.544, 6.963], [8.803, 0.497, 17.009], [5.257, 3.793, 6.975], [1.049, 0.831, 8.113], [7.477, 10.017, 17.292], [5.643, 7.14, 6.321], [7.098, 10.354, 6.046], [4.005, 1.567, 10.444], [2.718, 9.976, 15.457], [0.276, 7.023, 7.649], [8.219, 0.688, 10.791], [7.402, 9.8, 18.868], [0.181, 3.015, 9.334], [8.124, 0.929, 5.384], [0.29, 6.283, 11.063], [8.993, 1.806, 20.26], [0.427, 1.965, 24.185], [0.428, 7.22, 24.184], [5.68, 3.118, 24.607], [7.574, 8.565, 16.554], [4.378, 10.378, 16.693], [9.181, 8.369, 24.608], [9.178, 9.805, 23.08], [2.314, 3.934, 19.135], [9.74, 3.673, 17.237], [2.172, 8.367, 24.61], [7.427, 7.221, 24.189], [7.427, 0.715, 22.599], [3.926, 0.715, 22.597], [2.177, 4.554, 23.087], [5.678, 8.369, 24.616], [9.178, 5.927, 24.557], [3.769, 2.739, 19.653], [0.833, 1.108, 16.265], [2.014, 7.441, 20.365], [6.671, 9.713, 13.513], [3.751, 6.502, 20.576], [7.416, 0.45, 20.476], [9.058, 7.28, 20.364], [7.431, 3.442, 22.792], [3.927, 5.967, 22.602], [0.43, 5.958, 22.604], [5.619, 10.061, 21.016], [0.429, 3.432, 22.795], [3.927, 7.218, 24.188], [5.674, 0.677, 24.554], [2.176, 9.802, 23.078], [6.033, 2.927, 14.815], [0.427, 8.682, 22.785], [2.18, 5.925, 24.558], [5.679, 4.558, 23.083], [6.284, 0.937, 12.748], [4.111, 0.785, 20.346], [7.555, 3.143, 18.468], [5.677, 9.806, 23.084], [9.181, 4.556, 23.086], [7.23, 6.415, 20.538], [5.527, 7.402, 20.462], [1.877, 4.155, 17.16], [1.957, 1.562, 14.656], [2.215, 0.029, 20.917], [2.175, 3.114, 24.615], [3.952, 4.403, 14.694], [3.928, 3.44, 22.798], [7.682, 6.003, 15.774], [3.71, 1.965, 15.741], [5.65, 3.735, 19.203], [0.425, 10.188, 18.674], [9.176, 0.675, 24.552], [3.928, 8.689, 22.799], [0.427, 0.708, 22.6], [5.277, 3.727, 17.09], [9.208, 4.736, 20.896], [7.426, 5.968, 22.604], [0.793, 2.574, 19.594], [0.33, 0.665, 20.447], [9.178, 3.117, 24.612], [5.676, 5.927, 24.556], [6.88, 5.62, 18.743], [7.428, 1.971, 24.181], [0.298, 6.415, 20.545], [7.426, 8.689, 22.798], [2.176, 0.672, 24.551], [3.926, 1.967, 24.183], [9.394, 3.494, 19.336], [3.786, 0.286, 18.498], [3.028, 6.725, 13.488], [7.768, 2.752, 16.319], [6.461, 3.06, 12.546], [0.05, 5.946, 16.04], [0.257, 0.846, 13.446], [1.161, 3.257, 14.111], [4.771, 6.867, 15.292], [5.83, 4.738, 20.97], [6.018, 6.912, 17.089], [10.465, 8.89, 16.299], [3.361, 8.822, 13.849], [1.2, 4.947, 10.674], [9.922, 3.609, 12.962], [8.753, 2.66, 14.578], [3.954, 5.297, 18.999], [4.894, 8.575, 17.404], [8.536, 9.843, 14.461], [0.352, 5.282, 18.788], [10.482, 10.354, 17.044], [2.109, 4.888, 20.936], [3.89, 8.291, 10.464], [9.077, 7.248, 15.039], [3.046, 0.864, 12.996], [6.35, 0.585, 16.76], [9.761, 9.999, 13.255], [9.247, 9.991, 21.034]]}, "structure_after_r2SCAN": {"cell_angstrom": [10.5, 10.5, 30.0], "elements": "O O O O O O Si O O O O Si O Si O O O O O O Si Si O O O Si O O Si Si O O Si O O O Si Si O O O Si O Si O Si O O O O O Si Si Si O O Si Si O Si O Si O Si O O O Si O O O Si O Hf Hf O O Hf O Hf Hf O O Hf O O Hf O O O O O Hf Hf Hf O O O O O O Hf O Hf O O O Hf O Hf O Hf Hf Hf O O Hf O O O O O O Hf O O O O O O O O Hf O O O Hf Hf O O Hf Hf O O Ce Ce O O O O O Ce O Ce O Ce O O O O O V O O Ce O O V O", "tags": "0111001010010010101010111001010000101100101101000110011100100100110111011222112211222222211111112221222212221112211111212111122211211221212221111111111111111111111111111", "positions_angstrom": [[5.513, 0.102, 5.697], [9.487, 0.693, 9.912], [10.232, 5.949, 12.401], [6.114, 7.258, 10.746], [1.048, 9.253, 6.461], [4.401, 6.578, 8.585], [4.326, 3.197, 9.808], [0.268, 1.223, 5.656], [-0.238, 8.841, 13.591], [9.171, 1.807, 7.642], [7.974, 6.078, 5.528], [4.352, 3.808, 15.688], [6.774, 4.021, 6.506], [9.333, 6.546, 8.27], [8.12, 2.388, 11.395], [2.059, 8.61, 8.774], [5.057, 8.844, 12.608], [5.366, 3.629, 8.588], [9.596, 6.559, 9.869], [2.837, 3.448, 9.148], [5.056, 7.694, 9.567], [8.251, 4.642, 6.306], [7.243, 7.984, 13.264], [8.32, 10.267, 11.972], [7.814, 4.792, 12.558], [6.03, 10.327, 8.711], [4.247, 4.987, 6.543], [6.704, 0.383, 10.086], [10.263, 1.562, 8.794], [2.294, 8.722, 10.332], [8.074, 7.434, 7.715], [4.642, 2.486, 6.289], [9.298, 1.867, 6.022], [9.106, 3.44, 5.584], [5.657, 2.671, 20.136], [2.879, 0.58, 6.196], [2.75, 1.217, 11.416], [5.977, 7.467, 12.377], [4.71, 0.629, 8.17], [7.489, 8.835, 5.601], [4.932, 10.104, 14.875], [4.408, 0.924, 6.58], [1.228, 7.725, 11.026], [0.091, 5.471, 17.149], [7.22, 0.104, 7.658], [3.938, 6.299, 14.082], [5.75, 8.758, 8.474], [9.016, 5.047, 7.696], [2.831, 7.26, 6.64], [1.658, 2.448, 11.25], [2.183, 10.227, 10.961], [1.318, 0.357, 6.576], [1.547, 7.996, 7.367], [1.501, 3.559, 10.039], [5.218, 6.165, 13.038], [4.815, 4.039, 11.073], [7.268, 7.373, 6.281], [4.265, 6.544, 6.963], [8.467, 1.087, 17.003], [5.257, 3.793, 6.975], [1.049, 0.831, 8.113], [7.136, 10.633, 17.351], [5.643, 7.14, 6.321], [7.098, 10.354, 6.046], [4.037, 1.682, 10.526], [2.426, 10.445, 15.496], [0.276, 7.023, 7.649], [8.112, 0.902, 10.785], [7.046, 10.539, 18.929], [0.181, 3.039, 9.292], [8.124, 0.929, 5.384], [0.308, 6.374, 10.978], [8.618, 2.608, 20.296], [0.057, 2.807, 24.209], [0.058, 8.062, 24.207], [5.31, 3.96, 24.63], [7.181, 9.126, 16.711], [4.053, 10.952, 16.735], [8.811, 9.211, 24.632], [8.808, 10.647, 23.103], [1.975, 4.687, 19.181], [9.424, 4.323, 17.258], [1.803, 9.209, 24.633], [7.057, 8.063, 24.212], [7.057, 1.557, 22.622], [3.557, 1.557, 22.62], [1.808, 5.396, 23.11], [5.308, 9.211, 24.639], [8.808, 6.769, 24.58], [3.405, 3.476, 19.683], [0.551, 1.64, 16.229], [1.696, 8.198, 20.334], [6.392, 10.097, 13.564], [3.443, 7.265, 20.573], [7.06, 1.226, 20.51], [8.734, 8.052, 20.312], [7.061, 4.284, 22.816], [3.558, 6.809, 22.625], [0.061, 6.8, 22.627], [5.256, 10.848, 21.044], [0.059, 4.274, 22.818], [3.557, 8.06, 24.211], [5.305, 1.519, 24.577], [1.807, 10.644, 23.102], [5.736, 3.504, 14.875], [0.058, 9.524, 22.809], [1.81, 6.767, 24.582], [5.309, 5.4, 23.106], [6.066, 1.325, 12.848], [3.746, 1.539, 20.373], [7.203, 3.825, 18.433], [5.307, 10.648, 23.108], [8.811, 5.398, 23.109], [6.926, 7.165, 20.555], [5.22, 8.151, 20.389], [1.565, 4.837, 17.204], [1.738, 1.893, 14.609], [1.849, 0.832, 20.941], [1.806, 3.956, 24.638], [3.576, 4.866, 14.716], [3.558, 4.282, 22.821], [7.245, 6.535, 15.948], [3.44, 2.444, 15.738], [5.306, 4.453, 19.233], [0.073, 10.964, 18.732], [8.807, 1.517, 24.576], [3.559, 9.531, 22.822], [0.057, 1.55, 22.624], [4.856, 4.355, 17.127], [8.812, 5.537, 20.904], [7.057, 6.81, 22.628], [0.424, 3.371, 19.647], [-0.036, 1.478, 20.485], [8.808, 3.959, 24.635], [5.306, 6.769, 24.58], [6.571, 6.282, 18.785], [7.058, 2.813, 24.205], [-0.023, 7.192, 20.543], [7.057, 9.531, 22.821], [1.806, 1.514, 24.574], [3.557, 2.809, 24.206], [9.011, 4.267, 19.358], [3.527, 0.973, 18.52], [2.75, 7.124, 13.362], [7.493, 3.339, 16.317], [6.289, 3.439, 12.581], [-0.27, 6.555, 16.042], [0.079, 1.057, 13.47], [0.961, 3.557, 13.997], [4.341, 7.369, 15.239], [5.428, 5.526, 20.987], [5.527, 7.434, 17.168], [10.118, 9.455, 16.469], [3.141, 9.153, 13.979], [1.222, 5.065, 10.524], [9.714, 3.882, 12.855], [8.442, 3.137, 14.544], [3.635, 6.053, 18.982], [4.417, 9.111, 17.43], [8.246, 10.252, 14.542], [-0.009, 6.01, 18.782], [10.16, 10.979, 17.095], [1.759, 5.686, 20.947], [3.847, 8.31, 10.452], [8.658, 7.837, 15.305], [2.897, 1.041, 13.03], [6.006, 1.155, 16.752], [9.496, 10.269, 13.341], [8.886, 10.801, 21.059]]}, "run_times": ["melt and quench of 2 cells with the learned potential PET-MAD, 64 runs (169 atoms): 2,076 to 7,426 s each on 4 vCPUs (AMD EPYC, Intel Xeon).", "r²SCAN relaxation, 126 runs (169 atoms): 527 to 4,284 s each on 16 vCPUs (AMD EPYC, Intel Xeon).", "HSE06 single point, 4 runs (169 atoms): 1,064 to 1,341 s each on 16 vCPUs (AMD EPYC, Intel Xeon).", "r²SCAN relaxation, with no result as it passed its time limit: 21,604 s on 16 vCPUs (Intel Xeon)."]}